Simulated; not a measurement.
{"formula": "La5Sn2N2", "space_group": "P4/mmm", "property": "Mössbauer parameters", "of": {"nucleus": "119Sn"}, "method": {"name": "r²SCAN+rVV10", "program": "dft", "known_error": "In our tests its isomer shifts missed 27 measured ones by 0.12 mm/s on average, and its splittings were typically a quarter off, and too large for tin(II)."}, "notes": ["The parameters are for atoms at rest. Velocities are for the γ ray of 23.87 keV. The splitting has the sign of eQVzz, for the excited level's tabulated quadrupole moment Q of −132 mb (Stone, IAEA, INDC(NDS)-0833, 2021). A site's number counts its element's sites in the structure's order.", "The isomer shift is against CaSnO₃ or SnO₂, from the density at the nucleus by a straight line that is fitted to the measured shifts of 27 sites. How well it ranks similar crystals hasn't been tested.", "Spin–orbit coupling is left out, which can move the gradients at and beside Sn. In our tests it moved some heavy elements' by next to nothing, and Bi's in Bi₂Se₃ by over half."], "structure": {"cell": {"a": 5, "c": 10.038}, "sites": [["La", "1a", 0, 0, 0], ["La", "4i", 0, 0.5, 0.2834], ["Sn", "1c", 0.5, 0.5, 0], ["Sn", "1d", 0.5, 0.5, 0.5], ["N", "2g", 0, 0, 0.2394]], "relaxed_in": "r²SCAN+rVV10", "starting_structure": "a calculated one from the Alexandria database"}, "values": {"sites": {"Sn1": {"isomer_shift_mm_per_s": 1.82, "quadrupole_splitting_mm_per_s": -0.26, "Vzz_1e21_V_per_m2": 3.11, "asymmetry": 0, "Vzz_axis": "along c"}, "Sn2": {"isomer_shift_mm_per_s": 1.85, "quadrupole_splitting_mm_per_s": -0.36, "Vzz_1e21_V_per_m2": 4.3, "asymmetry": 0, "Vzz_axis": "along c"}}, "mean_isomer_shift_mm_per_s": 1.83}, "ground_state": {"method": "r²SCAN+rVV10", "program": "dft", "energy_above_hull_meV_per_atom": 43, "magnetic_order": "none"}, "notes_on_the_results": {"notes": ["By Löwdin's projections, Sn1's valence shell holds 1.44 s and 3.22 p electrons, of which the p orbital along the axis of Vzz holds 1.07 electrons, and the two across it 1.08 each on average; Sn2's valence shell holds 1.36 s and 3.27 p electrons, of which the p orbital along the axis of Vzz holds 1.02 electrons, and the two across it 1.13 each on average. These counts move charge from anions to cations, so they compare only between sites with like neighbours, and to about 0.03 electron. In our tests an imbalance of under 0.2 electron followed the gradient poorly. In a few test crystals an s electron was worth about +3.6 mm/s of shift, and a p electron −0.4."]}, "run_times": {"this_property": ["r²SCAN+rVV10 single point with electric field gradients, 2 runs (9 atoms): 12 s (810 k-points) and 17 s (1,568 k-points) on 16 vCPUs (AMD EPYC).", "r²SCAN+rVV10 single point (9 atoms, 384 k-points): 28 s on 4 vCPUs (AMD EPYC).", "Together these used 9.6 vCPU-minutes."]}}